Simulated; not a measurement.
{"formula": "CuZrNS", "space_group": "R-3m", "property": "dielectric response", "method": {"name": "r²SCAN perturbation theory, at 0 K", "program": "dft"}, "notes": ["In our tests on crystals that have gaps under 1.5 eV and no Pb or Bi, the electronic permittivity was up to 40% off.", "Our six compounds of Cu had electronic permittivities 15 to 38% too high.", "The indices and the reflectance, at normal incidence, hold well below the gap and above the vibrations, and the polarisability is by Clausius and Mossotti's relation. A single permittivity is a mean over directions, and the single index and the reflectance follow from the mean electronic permittivity. The principal indices are listed lowest first, and the birefringence is their spread.", "Tensors have x along a and y in the plane of a and b, and a Born tensor is that of the atom at its site's listed position, with a row for each direction of the field.", "The listed frequencies are harmonic, at Γ and transverse, with each degenerate set given once. Stability away from Γ wasn't calculated.", "The remaining notes are on the crystal's structure and ground state.", "r²SCAN puts Cu's and Ag's filled d levels too high, so such a compound's gap is typically 0.6 to 1.1 eV too narrow, and can close."], "caution": "Some of these results are doubtful; see the notes after them.", "values": {"static_permittivity": 21.4, "electronic_permittivity": 9.74, "ionic_permittivity": 11.6, "refractive_index": 3.12, "principal_refractive_indices": [3.064, 3.064, 3.233], "birefringence": 0.169, "reflectance_below_the_gap": 0.265, "electronic_polarisability_Å3_per_formula_unit": 10.1, "static_permittivity_tensor": [[21.4, 0, 0], [0, 21.4, 0], [0, 0, 21.4]], "electronic_permittivity_tensor": [[9.39, 0, 0], [0, 9.39, 0], [0, 0, 10.4]], "born_charges_e": [{"site": "Cu", "mean": 0.85, "tensor": [[0.86, 0, 0], [0, 0.86, 0], [0, 0, 0.83]]}, {"site": "Zr", "mean": 5.29, "tensor": [[5.23, 0, 0], [0, 5.23, 0], [0, 0, 5.4]]}, {"site": "N", "mean": -3.88, "tensor": [[-3.99, 0, 0], [0, -3.99, 0], [0, 0, -3.66]]}, {"site": "S", "mean": -2.26, "tensor": [[-2.11, 0, 0], [0, -2.11, 0], [0, 0, -2.57]]}], "infrared_active_frequencies_cm-1": [87, 128, 196, 226, 474, 578], "permittivity_that_each_adds": [1.19, 0.0, 3.33, 2.77, 3.45, 0.86], "other_optical_frequencies_cm-1": [111, 136, 158, 229, 244, 331, 559, 577], "highest_polar_longitudinal_frequency_cm-1": 654}, "structure": {"cell": {"a": 3.666, "c": 29.365}, "sites": [["Cu", "6c", 0, 0, 0.1913], ["Zr", "6c", 0, 0, 0.3773], ["N", "6c", 0, 0, 0.304], ["S", "6c", 0, 0, 0.1091]], "relaxed_in": "r²SCAN", "starting_structure": "a calculated one from the Alexandria database"}, "ground_state": {"method": "r²SCAN", "program": "dft", "energy_above_hull_meV_per_atom": 43, "magnetic_order": "none"}, "notes_on_the_results": {"notes": ["The k-mesh may be coarse for the vibrations. It wasn't refined further, since a small error in their forces would change the static permittivity by under 4%.", "The least direct gap is only 1.39 eV in r²SCAN, whose gaps are usually too narrow, so the electronic permittivity and the figures that grow with it may be too large. In our tests r²SCAN's ε∞ was 7% above measurement in GaAs, but 29% in Cu₂O, whose band edge has d states.", "Of the 11.6 that the ions add to the mean permittivity, 3.45 comes from the vibration at 474 cm⁻¹ (kinetic energy 89% N and 11% Zr), 3.33 from that at 196 cm⁻¹ (79% S and 17% Cu) and 2.77 from that at 226 cm⁻¹ (81% S and 16% Zr). The lowest vibration that adds 0.1 or more is at 87 cm⁻¹ (51% Cu and 40% Zr), and adds 1.19. The polar vibrations' mean frequency, weighted by what each adds and taken over inverse squares, is 191 cm⁻¹.", "The lowest optical vibration's kinetic energy is 51% Cu and 40% Zr, and the highest one's 89% N.", "The structure's symmetry forbids piezoelectricity."], "on_the_method": {"known_error": "In our tests against measurements, in r²SCAN, electronic permittivities over 5, in transition metals' compounds, were typically 16% too high (12 crystals), and static ones from 20 to 40 were 16% off (20, mostly measured at room temperature)."}}, "run_times": {"this_property": ["r²SCAN DFPT Γ-point phonons, permittivity and Born charges with their ground state (8 atoms, 242 k-points, further k-points of its own for the field's response): 30 s on 16 vCPUs (Intel Xeon)."]}}